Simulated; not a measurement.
{"formula": "MgCd4S5", "space_group": "I-4", "property": "surface energy and band edges", "of": {"face": "(1 3 2)", "terminations": ["MgCd4S5, with MgCd4S5 at 2.05 Å beneath it as cut", "MgCd4S5, with MgCd4S5 at 2.05 Å beneath it as cut"]}, "method": {"name": "r²SCAN+rVV10 on a slab, with HSE06 for the band edges that are marked so", "program": "dft", "known_error": "In our tests on ten faces, ionisation energies were on average 0.4 eV off in HSE06 and 0.8 in r²SCAN, and up to 1.1 and 1.7 too low (MgO), and seven faces' affinities 0.3 and 0.4 eV off on average, and up to 0.9 and 1.2; the surface energy is untested."}, "notes": ["The cut breaks 6.7 Cd–S (2.53 to 2.54 Å) and 1.7 Mg–S (2.44 Å) bonds per nm², for the two new faces together.", "The slab's two sides end in the same planes, but their atoms may lie differently, so its energy and stress are their means, and any pair of numbers has one for each.", "The slab is bare and stoichiometric. A learned potential (PET-OMat) chose its cut and starting positions, from which r²SCAN+rVV10 relaxed it, with its middle held. A reconstruction may have been missed.", "The remaining notes are on the crystal's structure and ground state.", "The gap in r²SCAN+rVV10 is typically 20 to 30% too narrow, by our tests."], "values": {"mean_surface_energy_J_per_m2": 0.63, "ionisation_energy_eV": [6.37, 6.37], "electron_affinity_eV": [4.39, 4.39], "ionisation_energy_hse06_eV": [6.73, 6.73], "electron_affinity_hse06_eV": [4.14, 4.14], "mean_tensile_surface_stress_averaged_over_directions_N_per_m": 0.1, "outer_atoms_move_out_from_slab_middle_A": [{"S": 0.15, "Cd": -0.43, "Mg": -0.37}, {"S": 0.15, "Cd": -0.43, "Mg": -0.37}]}, "structure": {"cell": {"a": 9.181, "c": 5.81}, "sites": [["Mg", "2a", 0, 0, 0], ["Cd", "8g", 0.1005, 0.2981, 0.5008], ["S", "2c", 0, 0.5, 0.25], ["S", "8g", 0.0966, 0.8053, 0.7585]], "relaxed_in": "r²SCAN+rVV10", "starting_structure": "a calculated one, made by putting other elements into a structure from the Materials Project or the Crystallography Open Database and relaxing it with the learned potential PET-OMat", "slab": {"atoms": 80, "thickness_A": 16.4, "surface_cell": {"a": 7.11, "b": 16.93, "gamma": 98.0}}}, "ground_state": {"method": "r²SCAN+rVV10", "program": "dft", "energy_above_hull_meV_per_atom": 14, "magnetic_order": "none"}, "run_times": {"this_property": ["The learned potential PET-OMat, first guess at the structure, which DFT may not use (10 atoms): 8 s on 4 vCPUs (AMD EPYC).", "The learned potential PET-OMat, screening and relaxations of candidate slabs, 4 runs (at most 128 atoms): from 34 s (1 face) to 3.4 min (15 faces) on 16 vCPUs, summing to 6.4 min.", "r²SCAN+rVV10 relaxation in a fixed cell (50 atoms, 3 k-points, cell with vacuum, 5 steps): 1.9 min on 4 vCPUs (Intel Xeon Platinum 8375C).", "r²SCAN+rVV10 relaxation in a fixed cell, 5 runs (cell with vacuum): from 24 s (50 atoms, 3 k-points, 5 steps) to 51 s (40 atoms, 6 k-points, 7 steps) on 16 vCPUs (AMD EPYC), summing to 3.1 min.", "r²SCAN+rVV10 single point, 5 runs: from 7 s (10 atoms, 48 k-points) to 2.1 min (50 atoms, 4 k-points, cell with vacuum) on 4 vCPUs, summing to 3.5 min.", "r²SCAN+rVV10 single point, 15 runs: from 13 s (50 atoms, 3 k-points, cell with vacuum) to 3.7 min (50 atoms, 64 k-points, cell with vacuum) on 16 vCPUs, summing to 12 min.", "r²SCAN+rVV10 single point with band energies, 3 runs (cell with vacuum): from 86 s (60 atoms, 15 k-points, bands at 18 k-points) to 4.5 min (80 atoms, 6 k-points, bands at 17 k-points) on 16 vCPUs, summing to 9.2 min.", "r²SCAN+rVV10 single point with band energies (10 atoms, 45 k-points, bands at 1 k-point): 5 s on 4 vCPUs (AMD EPYC).", "HSE06 single point (10 atoms, 45 k-points): 12 s on 16 vCPUs (AMD EPYC).", "HSE06 single point, 3 runs (cell with vacuum): from 57 s (50 atoms, 2 k-points) to 3.2 min (50 atoms, 3 k-points) on 16 vCPUs, summing to 6.9 min.", "Together these used 11 vCPU-hours.", "These runs were for 5 cuts of its faces together."]}}